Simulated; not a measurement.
{"title": "Electromigration barriers: the Al vacancy on Al(210)", "crystal": {"formula": "Al", "structure": "fcc", "space group": "Fm-3m (225)", "r²SCAN conventional cell's edges in Å, and its angles": [3.995, 3.995, 3.995, 90.0, 90.0, 90.0]}, "face": "An ideal cut, bare and relaxed, with no search for a reconstruction.", "method": "Plane-wave PAW DFT, in a periodic slab of 88 atoms, 8.8 Å thick, with its lowest layers held, about 15 Å of vacuum and a dipole correction, at the perfect crystal's lattice at 0 K, with no spin–orbit coupling or zero-point energy. The learned potential PET-MAD proposed the starting structures, and gives none of the values. Structures and vibrations are r²SCAN's, without spin, with 0.25 eV of Gaussian smearing and k-points about 0.20 Å⁻¹ apart. Energies are single points on an interpolated mesh that is twice as fine, extrapolated from 0.15 eV of smearing to none, each with a search for lower electronic and magnetic states at 0.39 Å⁻¹. PBEsol and RPBE take those structures, scaled to their own volumes of the crystal. The smooth cutoff's middle is 360 eV in r²SCAN and 360 eV in the others. The vibrations of the saddle of hop 1 and the saddle of hop 4 were run separately, in 8 minutes on an H100, and aren't among its listed runs.", "lab_check": "This method missed its lab check. The main method differed from 11 measured barriers of a metal's own adatom, on faces of Al, Cu, Ir, Rh and W, by 22% on average (9 too high), and gave no value for 1 more. Our limit for passing is 20%. Vacancies, formation energies and compounds' faces are unchecked.", "our_tests": "In r²SCAN, on pure metals, larger slabs moved 47 defects' easiest barriers on average by 5% of their mean size (0.29 eV at most, and 8 by over 10%), their formation energies by 10% (0.22 eV, and 22), and 39 activation energies by 4% (0.28 eV, and 7). Denser k-points moved barriers and activation energies by under 1% on average, and δD's prefactor by up to twofold. Compounds' faces weren't tested so. A search can miss a lower form or route. ", "about": "As this defect travels it carries 1 Al atom the other way. A migration barrier is the highest saddle of the lowest route found on which the defect advances without end, over the lowest form that has the same atoms, which needn't lie on that route. How much it carries depends on its number too, so the activation energy adds its formation energy, with atoms taken from or given to the bulk. δD is its number per area in equilibrium, with its vibrations' entropy, times its diffusion coefficient and an atom's volume, on a terrace with no steps or thermal expansion. Neither δD nor the activation energy is given where it forms for under 0.15 eV in this slab, since a face with so cheap a defect wouldn't stay as it was cut. Rates are from classical harmonic transition-state theory, with the forms in equilibrium with each other, and are poor for barriers under about 0.15 eV. All methods use r²SCAN's vibrations of all the free atoms, in which any mode under 0.7 THz counts as that, but for a saddle's unstable one. Diffusion is that of a walk on the listed hops. A hop with no prefactor of its own takes that of r²SCAN's limiting one, and a form with no vibrations of its own takes the entropy of r²SCAN's lowest. The walk's count of parallel paths can be threefold off. The temperatures stand for a working chip, an accelerated test and the hottest step in making its wiring, at zero pressure. The current's force isn't calculated here. Lengths are in Å, volumes in Å³, charges in e and moments in μB. Bader charges are rough, and are left out where the program found their basins unstable.", "search": {"about": "The potential tried hops of near atoms into an empty site, and of two in a chain where one alone fell back. The defect had to stay within about 5 Å across, with at most three further misplaced atoms or empty sites, and no deeper than 1.6 Å. That width left out its displaced neighbours. A second search, from another seed, went on from the first. It sought no saddle over 7 eV. r²SCAN screened the likely hops by single points, and refined the lowest routes by climbing-image elastic bands.", "on the potential": {"forms": 6, "elastic bands": 45}, "in r²SCAN": {"single points": 13, "relaxations": 3, "elastic bands": 5}}, "formation energy of its lowest form, eV": {"r²SCAN": 0.02, "PBEsol": 0.04, "RPBE": 0.03, "spread": "0.03 eV"}, "supercell": [[7.9898, 8.9328, 0.0], [-7.9898, 8.9328, 0.0], [0.0, 0.0, 24.0]], "top layers of the clean face, in r²SCAN": {"Al": {"mean Bader charge": 0.03}}, "forms, with energies over each method's lowest": [{"form": 1, "energy, eV": {"r²SCAN": 0.0, "PBEsol": 0.0, "RPBE": 0.0}, "in r²SCAN": {"parts": [{"part": "Al vacancy", "site's depth under the top": 0.0, "neighbours": {"Al": "1 at 2.65, 2 at 2.71, 1 at 2.84, 2 at 2.87"}, "neighbours in the perfect cell": {"Al": "1 at 2.72, 5 at 2.76"}}], "structure": {"elements, in order": "Al87", "positions": [[-3.9949, 8.9328, 6.5], [0.0, 11.6126, 7.3933], [-1.9974, 9.8261, 8.2866], [-1.9974, 12.5059, 9.1798], [-1.9974, 13.3992, 6.5], [-5.9923, 7.1462, 7.3933], [0.0, 14.2925, 8.2866], [0.0, 16.9723, 9.1798], [-1.9974, 4.4664, 6.5], [1.9974, 7.1462, 7.3933], [0.0, 5.3597, 8.2866], [0.0, 8.0395, 9.1798], [0.0, 8.9328, 6.5], [3.9949, 11.6126, 7.3933], [1.9974, 9.8261, 8.2866], [1.9974, 12.5059, 9.1798], [1.9974, 13.3992, 6.5], [-1.9974, 7.1462, 7.3933], [-3.9949, 5.3597, 8.2866], [-3.9949, 8.0395, 9.1798], [0.0, 0.0, 6.5], [-3.9949, 11.6126, 7.3933], [-5.9923, 9.8261, 8.2866], [1.9974, 3.5731, 9.1798], [1.9974, 4.4664, 6.5], [5.9923, 7.1462, 7.3933], [3.9949, 5.3597, 8.2866], [3.9949, 8.0395, 9.1798], [3.9949, 8.9328, 6.5], [0.0, 2.6798, 7.3933], [5.9923, 9.8261, 8.2866], [-1.9974, 3.5731, 9.1798], [0.0013, 10.7642, 10.0799], [-1.9919, 9.0069, 10.9813], [-2.0025, 11.6967, 11.8394], [0.0226, 9.9521, 12.7162], [0.0074, 12.6455, 13.6136], [-1.9307, 10.9032, 14.5578], [1.9992, 15.2335, 10.0911], [-0.0054, 13.4658, 10.9542], [0.0167, 16.1677, 11.8679], [2.0003, 14.4307, 12.7205], [-5.9415, 8.1812, 13.7054], [0.0134, 15.3484, 14.6516], [-1.9746, 13.5546, 15.3188], [1.995, 6.2998, 10.096], [0.0054, 4.5328, 10.9543], [-0.0167, 7.2351, 11.8678], [1.9944, 5.4967, 12.7423], [1.9964, 8.1595, 13.6503], [-0.0136, 6.4156, 14.6519], [-1.9892, 4.6219, 15.3045], [3.9951, 10.7614, 10.0947], [2.0009, 8.989, 10.9617], [2.0057, 11.6981, 11.852], [3.9951, 9.9521, 12.7443], [3.9953, 12.6381, 13.6255], [2.0013, 10.8709, 14.6468], [-0.0127, 9.1032, 15.3125], [-1.999, 6.3008, 10.0912], [-3.9945, 4.5345, 10.9532], [-3.9949, 7.248, 11.8606], [-1.9998, 5.4979, 12.7207], [-2.0472, 8.1817, 13.7053], [-3.9946, 6.3521, 14.5891], [1.9907, 13.5555, 15.3033], [-3.9948, 10.7543, 10.1348], [-5.9976, 9.0068, 10.9812], [2.0027, 2.7641, 11.8394], [-3.9946, 9.956, 12.8737], [-3.995, 12.6273, 13.6659], [-6.059, 10.9023, 14.5573], [0.0126, 0.1698, 15.3124], [-1.9951, 15.2325, 10.0962], [3.9949, 4.5317, 10.9712], [3.9948, 7.2226, 11.8642], [-1.995, 14.4295, 12.7422], [5.9929, 8.1594, 13.6505], [3.9947, 6.3889, 14.6676], [1.9751, 4.6212, 15.3186], [-0.0013, 1.8314, 10.0801], [5.9889, 8.9889, 10.962], [-2.005, 2.7645, 11.8524], [-0.0214, 1.0184, 12.7166], [-0.0073, 3.7124, 13.6135], [5.9883, 10.8704, 14.6472], [3.9944, 9.0784, 15.3244]]}}}, {"form": 2, "energy, eV": {"r²SCAN": 0.55, "PBEsol": 0.57, "RPBE": 0.46}, "in r²SCAN": {"parts": [{"part": "Al vacancy", "site's depth under the top": 0.0}, {"part": "Al vacancy", "site's depth under the top": 0.0}, {"part": "Al adatom", "height over the top": 0.68, "straight beneath": "Al, 8.7 down", "neighbours": {"Al": "1 at 2.65, 3 at 2.68"}}], "the parts' distances from each other": [4.89, 2.71, 2.86]}}, {"form": 3, "energy, eV": {"r²SCAN": 0.67, "PBEsol": 0.56, "RPBE": 0.54}, "in r²SCAN": {"parts": [{"part": "Al vacancy", "site's depth under the top": 0.0}], "other atoms far off any site, with that distance": [["Al", 1.44], ["Al", 1.43]]}}], "hops, with energies likewise": [{"hop": 1, "from form": 1, "to form": 2, "moves": ["Al goes 2.89 Å, from Al's site to off the sites"], "saddle, eV": {"r²SCAN": 0.62, "PBEsol": 0.62, "RPBE": 0.54}, "r²SCAN Vineyard prefactor from form 1, THz": 15.0}, {"hop": 2, "from form": 1, "to form": 1, "moves": ["Al goes 2.68 Å, from Al's site to Al's site", "Al goes 2.68 Å, from Al's site to Al's site"], "saddle, eV": {"r²SCAN": 0.64, "PBEsol": 0.64, "RPBE": 0.59}, "r²SCAN Vineyard prefactor from form 1, THz": 35.0}, {"hop": 3, "from form": 1, "to form": 2, "moves": ["Al goes 2.72 Å, from Al's site to off the sites"], "saddle, eV": {"r²SCAN": 0.73, "PBEsol": 0.68, "RPBE": 0.6}, "r²SCAN Vineyard prefactor from form 1, THz": 6.1}, {"hop": 4, "from form": 1, "to form": 3, "moves": ["Al goes 1.64 Å, from Al's site to off the sites", "Al goes 1.56 Å, from Al's site to off the sites"], "saddle, eV": {"r²SCAN": 0.71, "PBEsol": 0.59, "RPBE": 0.57}, "r²SCAN Vineyard prefactor from form 1, THz": 50.0}], "directions": {"along [001]": {"the hops in one period of r²SCAN's route, each in some orientation and sense": [2], "limiting hop": {"r²SCAN": 2, "PBEsol": 4, "RPBE": 4}, "migration barrier, eV": {"r²SCAN": 0.64, "PBEsol": 0.59, "RPBE": 0.57, "spread": "0.07 eV, or 11% of their mean size"}, "rates": {"r²SCAN unstable mode, i THz": 1.9, "r²SCAN Vineyard prefactor from form 1, in the fixed cell, THz": 35.0, "prefactor in a method with another limiting hop or lowest form, from r²SCAN's vibrations of those, as used, THz": {"PBEsol": 50.0, "RPBE": 50.0}, "log10 of the passages over one such saddle each way, per second, over the number of defects in the lowest form": {"100 °C": {"r²SCAN": 4.9, "PBEsol": 5.7, "RPBE": 5.9, "spread": 1.0}, "300 °C": {"r²SCAN": 7.9, "PBEsol": 8.5, "RPBE": 8.6, "spread": 0.7}, "400 °C": {"r²SCAN": 8.7, "PBEsol": 9.3, "RPBE": 9.4, "spread": 0.7}}}, "log10 of the defect's own diffusion coefficient at 300 °C, in cm²/s": {"r²SCAN": -6.8, "PBEsol": -6.4, "RPBE": -6.1}, "limiting saddle, in r²SCAN": {"moving atoms": [{"element": "Al", "off the straight line": 0.14, "neighbours": {"Al": "2 at 2.62, 1 at 2.69, 1 at 2.84, 1 at 2.86, 1 at 3.26"}, "Bader charge": -0.15}, {"element": "Al", "off the straight line": 0.14, "neighbours": {"Al": "2 at 2.62, 1 at 2.69, 1 at 2.84, 1 at 2.86, 1 at 3.26"}, "Bader charge": -0.15}], "structure": {"elements, in order": "Al87", "positions": [[-3.9949, 8.9328, 6.5], [0.0, 11.6126, 7.3933], [-1.9974, 9.8261, 8.2866], [-1.9974, 12.5059, 9.1798], [-1.9974, 13.3992, 6.5], [-5.9923, 7.1462, 7.3933], [0.0, 14.2925, 8.2866], [0.0, 16.9723, 9.1798], [-1.9974, 4.4664, 6.5], [1.9974, 7.1462, 7.3933], [0.0, 5.3597, 8.2866], [0.0, 8.0395, 9.1798], [0.0, 8.9328, 6.5], [3.9949, 11.6126, 7.3933], [1.9974, 9.8261, 8.2866], [1.9974, 12.5059, 9.1798], [1.9974, 13.3992, 6.5], [-1.9974, 7.1462, 7.3933], [-3.9949, 5.3597, 8.2866], [-3.9949, 8.0395, 9.1798], [0.0, 0.0, 6.5], [-3.9949, 11.6126, 7.3933], [-5.9923, 9.8261, 8.2866], [1.9974, 3.5731, 9.1798], [1.9974, 4.4664, 6.5], [5.9923, 7.1462, 7.3933], [3.9949, 5.3597, 8.2866], [3.9949, 8.0395, 9.1798], [3.9949, 8.9328, 6.5], [0.0, 2.6798, 7.3933], [5.9923, 9.8261, 8.2866], [-1.9974, 3.5731, 9.1798], [0.0005, 10.758, 10.0872], [-1.9981, 8.9785, 10.9658], [-1.9934, 11.6752, 11.8398], [-0.0084, 9.9064, 12.7301], [-0.015, 12.5167, 13.6445], [-2.0717, 10.7911, 14.6032], [1.9974, 15.2365, 10.1383], [0.0044, 13.4536, 10.9735], [0.0824, 16.1934, 11.973], [1.9974, 14.3536, 12.784], [-4.561, 8.7106, 14.9118], [-0.0004, 15.0954, 14.6836], [-2.0346, 13.451, 15.331], [1.9974, 6.2963, 10.0897], [-0.0126, 4.5367, 10.9485], [-0.0161, 7.2128, 11.8734], [1.9974, 5.4947, 12.7306], [1.9974, 8.123, 13.679], [-0.0323, 6.3833, 14.6642], [-1.9604, 4.5182, 15.331], [3.9944, 10.758, 10.0872], [1.9974, 8.974, 10.9738], [1.9974, 11.6647, 11.8611], [4.0033, 9.9063, 12.7301], [4.0099, 12.5167, 13.6445], [1.9974, 10.7685, 14.6625], [-0.0507, 9.0659, 15.3231], [-2.0271, 6.2994, 10.1156], [-3.9994, 4.5208, 10.9735], [-4.0773, 7.2606, 11.973], [-2.025, 5.477, 12.7508], [-2.0548, 8.1354, 13.6963], [-3.9945, 6.1626, 14.6836], [1.9974, 13.3885, 15.3522], [-3.989, 10.7615, 10.0629], [-5.9924, 9.0103, 10.9525], [1.9974, 2.776, 11.7936], [-4.004, 9.9998, 12.6893], [-3.9881, 12.6521, 13.5986], [-5.9924, 10.9589, 14.5186], [0.5659, -0.2221, 14.9119], [-1.9678, 15.2322, 10.1155], [4.0074, 4.5367, 10.9486], [4.0109, 7.2128, 11.8734], [-1.9699, 14.4098, 12.7508], [6.0495, 8.1354, 13.6964], [4.027, 6.3832, 14.6641], [1.9973, 4.6315, 15.3057], [-0.0059, 1.8287, 10.0629], [5.9929, 8.9785, 10.9658], [-2.0015, 2.7424, 11.8398], [0.0091, 1.067, 12.6893], [-0.007, 3.7192, 13.5986], [6.0664, 10.791, 14.6032], [4.0455, 9.0659, 15.3232]]}}}, "across [001]": {"the hops in one period of r²SCAN's route, each in some orientation and sense": [3, 1], "limiting hop": {"r²SCAN": 3, "PBEsol": 3, "RPBE": 3}, "migration barrier, eV": {"r²SCAN": 0.73, "PBEsol": 0.68, "RPBE": 0.6, "spread": "0.13 eV, or 19% of their mean size"}, "rates": {"r²SCAN unstable mode, i THz": 2.7, "r²SCAN Vineyard prefactor from form 1, in the fixed cell, THz": 6.1, "log10 of the passages over one such saddle each way, per second, over the number of defects in the lowest form": {"100 °C": {"r²SCAN": 2.9, "PBEsol": 3.6, "RPBE": 4.7, "spread": 1.8}, "300 °C": {"r²SCAN": 6.4, "PBEsol": 6.8, "RPBE": 7.5, "spread": 1.1}, "400 °C": {"r²SCAN": 7.3, "PBEsol": 7.7, "RPBE": 8.3, "spread": 1.0}}}, "log10 of the defect's own diffusion coefficient at 300 °C, in cm²/s": {"r²SCAN": -8.0, "PBEsol": -7.6, "RPBE": -6.9}, "limiting saddle, in r²SCAN": {"moving atoms": [{"element": "Al", "off the straight line": 0.1, "neighbours": {"Al": "1 at 2.53, 1 at 2.54, 1 at 2.80, 1 at 2.90"}, "Bader charge": -0.37}], "structure": {"elements, in order": "Al87", "positions": [[-3.9949, 8.9328, 6.5], [0.0, 11.6126, 7.3933], [-1.9974, 9.8261, 8.2866], [-1.9974, 12.5059, 9.1798], [-1.9974, 13.3992, 6.5], [-5.9923, 7.1462, 7.3933], [0.0, 14.2925, 8.2866], [0.0, 16.9723, 9.1798], [-1.9974, 4.4664, 6.5], [1.9974, 7.1462, 7.3933], [0.0, 5.3597, 8.2866], [0.0, 8.0395, 9.1798], [0.0, 8.9328, 6.5], [3.9949, 11.6126, 7.3933], [1.9974, 9.8261, 8.2866], [1.9974, 12.5059, 9.1798], [1.9974, 13.3992, 6.5], [-1.9974, 7.1462, 7.3933], [-3.9949, 5.3597, 8.2866], [-3.9949, 8.0395, 9.1798], [0.0, 0.0, 6.5], [-3.9949, 11.6126, 7.3933], [-5.9923, 9.8261, 8.2866], [1.9974, 3.5731, 9.1798], [1.9974, 4.4664, 6.5], [5.9923, 7.1462, 7.3933], [3.9949, 5.3597, 8.2866], [3.9949, 8.0395, 9.1798], [3.9949, 8.9328, 6.5], [0.0, 2.6798, 7.3933], [5.9923, 9.8261, 8.2866], [-1.9974, 3.5731, 9.1798], [0.0093, 10.7711, 10.0781], [-1.9906, 9.0062, 10.9679], [-1.9869, 11.6925, 11.8415], [0.0361, 9.9487, 12.6954], [0.021, 12.6323, 13.6877], [-1.9404, 10.8624, 14.5424], [2.0016, 15.2205, 10.1348], [-0.0147, 13.4708, 10.9863], [-0.0108, 16.1555, 11.8489], [1.9988, 14.4254, 12.8617], [-5.9501, 8.202, 13.6606], [-0.3172, 15.3117, 14.6117], [-2.0905, 13.4516, 15.3257], [1.9959, 6.2992, 10.0889], [0.0146, 4.5177, 10.9424], [0.0038, 7.2335, 11.85], [1.998, 5.4792, 12.7351], [2.002, 8.1618, 13.6245], [0.0028, 6.4104, 14.6318], [-1.9098, 4.5631, 15.3016], [3.9908, 10.7682, 10.0899], [2.0029, 8.9925, 10.9483], [2.0083, 11.7269, 11.8722], [3.9889, 9.954, 12.7212], [3.9672, 12.6456, 13.7047], [2.0099, 10.8275, 14.5912], [0.0086, 9.0976, 15.302], [-1.9937, 6.2925, 10.0759], [-3.9889, 4.5423, 10.9865], [-3.9729, 7.239, 11.8468], [-1.9428, 5.459, 12.6854], [-1.9825, 8.2045, 13.6444], [-3.7409, 6.3881, 14.5416], [1.9758, 15.1787, 15.6636], [-3.993, 10.7487, 10.128], [-5.9997, 8.994, 10.9701], [2.0029, 2.7438, 11.8246], [-3.9896, 9.94, 12.8634], [-4.0254, 12.5944, 13.6317], [-6.054, 10.8843, 14.5596], [0.0331, 0.1115, 15.3255], [-2.0044, 15.2257, 10.0831], [3.983, 4.5146, 10.9536], [3.9844, 7.2278, 11.8492], [-2.0544, 14.3867, 12.7078], [5.9732, 8.1889, 13.6192], [3.9906, 6.3872, 14.6421], [1.9833, 4.6084, 15.3148], [-0.004, 1.8291, 10.083], [5.9852, 8.9897, 10.9546], [-2.0206, 2.7628, 11.8594], [-0.0197, 1.0049, 12.7232], [0.0192, 3.6858, 13.5939], [6.0057, 10.8484, 14.6339], [3.9955, 9.0755, 15.3104]]}}}}, "repeated in a wider and thicker slab of 180 sites, with no vibrations": {"formation energy, eV": {"r²SCAN": -0.03, "PBEsol": -0.01, "RPBE": -0.02}, "migration barrier, eV": {"along [001]": {"r²SCAN": 0.62, "PBEsol": 0.59, "RPBE": 0.51}, "across [001]": {"r²SCAN": 0.62, "PBEsol": 0.59, "RPBE": 0.51}}}, "for reference, copper's vacancy on (111), calculated alike": {"migration barrier, eV": {"r²SCAN": 0.74, "PBEsol": 0.75, "RPBE": 0.63}, "activation energy, with its formation, eV": {"r²SCAN": 1.61, "PBEsol": 1.68, "RPBE": 1.35}}, "doubts": ["Some of these results are doubtful; see the notes after them."], "notes_on_the_results": {"doubts": ["In r²SCAN the Al adatom on (210) forms for under 0.15 eV in the larger slab, so in equilibrium this face wouldn't stay as it was cut.", "In r²SCAN the Al vacancy on (210) forms for under 0.15 eV in the larger slab, so in equilibrium this face wouldn't stay as it was cut."]}, "run_times": ["r²SCAN relaxation of the crystal, and its stresses in each functional, in the DFT code (1 atoms): 11 s on 16 vCPUs (AMD EPYC).", "r²SCAN relaxation of the clean face in the DFT code, 2 runs (11 to 15 atoms): 13 to 24 s each on 16 vCPUs (Intel Xeon, Intel Xeon 6975P-C).", "r²SCAN relaxation, 7 runs (87 to 180 atoms): 7 to 13 s each on one H100.", "r²SCAN single point, with a search for lower electronic states, in the DFT code, 13 runs (87 to 180 atoms): 12 to 30 s each on one H100.", "PBEsol single point, with a search for lower electronic states, in the DFT code, 13 runs (87 to 180 atoms): 10 to 20 s each on one H100.", "RPBE single point, with a search for lower electronic states, in the DFT code, 13 runs (87 to 180 atoms): 9 to 17 s each on one H100.", "r²SCAN vibrations in the DFT code (88 atoms): 27 s on one H100.", "search for forms and paths on a learned potential, 3 runs (87 to 179 atoms): 332 to 600 s each on 16 vCPUs (AMD EPYC, Intel Xeon).", "r²SCAN single points on proposed structures in the DFT code, 6 runs (87 to 179 atoms): 10 to 20 s each on one H100.", "r²SCAN climbing-image elastic band in the DFT code, 8 runs (87 to 179 atoms): 14 to 32 s each on one H100.", "r²SCAN vibrations, for some of the atoms, in the DFT code, 10 runs (87 atoms): 37 to 62 s each on one H100."]}